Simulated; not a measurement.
{"formula": "HoPt", "space_group": "Pnma", "property": "Bader charges", "method": {"name": "r²SCAN, with Bader's analysis of the density", "program": "our DFT code", "known_error": "In our tests on ten compounds of lanthanides with 4f in the core, our DFT code's charge on the lanthanide was 0.03 to 0.08 e higher than VASP's, and no other element's differed by more."}, "notes": ["A Bader charge is not an oxidation state: in a salt it's usually smaller, and in an alloy it also counts how the atoms share the space.", "Our own script averages the atoms' charges, and gives any maximum of the density on a bond between two like atoms of a non-metal or metalloid to those atoms.", "Electrons between the atoms, as in an electride, count as an atom's unless the density has a maximum there.", "The values leave out spin–orbit coupling.", "The remaining notes are on the crystal's structure and ground state.", "Ho is calculated as trivalent, with its 4f electrons held in the core, so their moment and levels are left out. Its PAW file is pslibrary's, regenerated with an added f projector that was set by agreement with VASP.", "The ground state's values with spin–orbit coupling are our DFT code's without it, plus the changes that VASP finds in r²SCAN, since our DFT code can't add it with our PAW files that hold 4f electrons in the core."], "caution": "The crystal's structure or ground state is in some doubt; see the notes after the results.", "values": {"mean_charges_e": {"Ho": 1.64, "Pt": -1.64}, "mean_basin_volumes_Å3": {"Ho": 15.8, "Pt": 27.1}}, "structure": {"cell": {"a": 6.969, "b": 4.472, "c": 5.507}, "sites": [["Ho", "4c", 0.1829, 0.25, 0.1417], ["Pt", "4c", 0.0436, 0.25, 0.6562]], "relaxed_in": "r²SCAN", "starting_structure": "a calculated one from the Materials Project"}, "ground_state": {"method": "r²SCAN", "program": "our DFT code", "energy_above_hull_meV_per_atom": 0, "magnetic_order_without_4f_moments": "none"}, "notes_on_the_results": {"notes": ["The remaining notes are on the crystal's structure and ground state.", "Only estimates put some other structures of this formula higher, so one may still be lower. They rest partly on a stored DFT result in VASP's r²SCAN, shifted by a fit to the scale of our DFT code's r²SCAN, and partly on a structure that a learned potential relaxed, and DFT didn't."]}, "run_times": {"this_property": ["Our DFT code, r²SCAN single point with Bader charges (8 atoms, 480 k-points): 31 s on 4 vCPUs (AMD EPYC)."]}}